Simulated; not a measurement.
{"formula": "U2Mo", "space_group": "Fmmm", "property": "plasma frequency and Fermi velocity", "method": {"name": "r²SCAN", "program": "The DFT code and BoltzTraP2 26.3.1", "known_error": "In our tests on 28 metals, its plasma frequencies missed the measured ones by 13% in the median and were mostly too high, most of all in the magnets Fe and FeSn, at 1.7 and 2.6 times the measured."}, "notes": ["BoltzTraP2 interpolated the bands from 2065 irreducible k-points. The sums over the Fermi surface are at 300 K, without spin–orbit coupling. The plasma frequency is Drude's, unscreened. All electrons are taken to have one mean free path λ, which isn't calculated. Correlations that make electrons heavier are left out.", "In reality an actinide's 5f bands are much changed by spin–orbit coupling and by correlation, which are left out, so these figures are only a rough guide wherever those bands reach the Fermi level.", "These are the figures of the magnetic order that is given, and can change much with that order.", "The remaining notes are on the crystal's structure and ground state.", "A real form can lie above another if it is made at high pressure or temperature. DFT can also misrank two forms, as r²SCAN puts rutile above anatase, and hcp Co above bcc.", "DFT can miss strong correlation in the 5f bands of uranium, so the real states at the Fermi level may be quite different.", "r²SCAN can give a metal moments that are too large, or that the real one lacks, and can choose the wrong order."], "caution": "The crystal's structure or ground state is in some doubt; see the notes after the results.", "structure": {"cell": {"a": 4.555, "b": 5.1, "c": 9.73}, "sites": [["U", "8i", 0, 0, 0.3208], ["Mo", "4a", 0, 0, 0]], "relaxed_in": "r²SCAN", "starting_structure": "a measured one from the Crystallography Open Database"}, "values": {"plasma_frequency_eV": 4.05, "rms_fermi_velocity_1e5_m_per_s": 2.79, "resistivity_times_mean_free_path_1e-16_ohm_m2": 9.52, "lowest_plasma_frequency_eV": 2.99, "highest_plasma_frequency_eV": 4.75, "resistivity_times_mean_free_path_along_best_axis_1e-16_ohm_m2": 7.2, "resistivity_times_mean_free_path_along_worst_axis_1e-16_ohm_m2": 16.5}, "ground_state": {"method": "r²SCAN", "program": "dft", "energy_above_hull_meV_per_atom": 88, "magnetic_order": "antiferromagnetic"}, "notes_on_the_results": {"notes": ["The plasma frequency is 4.75 eV along c, 4.20 along a and 2.99 along b, with a root mean square of 4.05. On their own k-mesh, these sums have 1.52 states per eV and atom at the Fermi level.", "The resistivity times λ is 7.20 × 10⁻¹⁶ Ω m² along c, 8.65 along a and 16.5 along b, with a harmonic mean of 9.52.", "The remaining notes are on the crystal's structure and ground state.", "The crystal's relaxation began in space group I4/mmm with 3 atoms in the primitive cell, and didn't keep that symmetry.", "Another structure of this formula, one from Alexandria in space group P6/mmm, lies 43 meV per atom below the crystal.", "Against the structure on which the magnetic orders were first compared, the lowest one's relaxation strains the crystal by up to 6.0%."]}, "run_times": {"this_property": ["r²SCAN single point with band energies, 9 runs (6 atoms, 2,000 k-points, spin-polarised): from 19 min (bands at 320 k-points) to 24 min (bands at 688 k-points) on 16 vCPUs (AMD EPYC), summing to 3.3 h.", "BoltzTraP2, band interpolation and Boltzmann transport, 4 runs (6 atoms): from 8 s (20 bands, 115 irreducible k-points) to 50 s (22 bands, 2,065 irreducible k-points) on 4 vCPUs (AMD EPYC), summing to 81 s.", "Together these used 53 vCPU-hours."]}}